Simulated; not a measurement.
{"formula": "LiPuHfS4", "space_group": "Imma", "property": "effective masses", "method": {"name": "r²SCAN without spin–orbit coupling or phonons, as the bare bands' conductivity masses, averaged over each edge's carriers at 300 K", "program": "The DFT code and BoltzTraP2 26.3.1"}, "notes": ["A carrier's mass is the harmonic mean over directions.", "The distance to the next band is the least at one k-point, among the states within 0.1 eV of the edge.", "A density-of-states mass is that of one band with both spins which would hold as many carriers.", "The moments are held in their order, which a real crystal may have lost at 300 K. Another order, even of nearly the same energy, can halve or double a heavy mass.", "In reality an actinide's 5f bands are much changed by spin–orbit coupling and by correlation, which are left out, so the figures for any edge that is made of them are only a rough guide.", "The remaining notes are on the crystal's structure and ground state.", "A partly filled 5f shell has several states in r²SCAN, and a calculation can end in one that is up to 0.1 eV per atom above the lowest, with another gap and another ranking of the magnetic orders.", "r²SCAN puts the filled 5f levels of plutonium too high and the empty ones too low, so the real gap may be much wider than r²SCAN's.", "With spin–orbit coupling a gap in r²SCAN is usually too narrow, so it needn't be nearer the real one than the gap without.", "r²SCAN can choose the wrong magnetic order, or give one to a crystal that really has none."], "caution": "Some of these results are doubtful; see the notes after them.", "values": {"electron_mass_mₑ": 0.43, "electron_masses_by_direction_mₑ": {"along a": 0.32, "along c": 0.43, "along b": 0.67}, "electron_density_of_states_mass_mₑ": 0.25, "effective_density_of_conduction_states_at_300_K_per_cm3": 3.2e+18, "conduction_bottom_at": "Γ", "distance_to_the_next_conduction_band_of_its_spin_eV": 0.16, "distance_to_the_conduction_bottom_of_the_other_spin_eV": 0.19, "hole_mass_mₑ": 5.9, "hole_masses_by_direction_mₑ": {"along a": 3.8, "along c": 6.6, "along b": 11}, "hole_density_of_states_mass_mₑ": 2.1, "effective_density_of_valence_states_at_300_K_per_cm3": 7.7e+19, "valence_top_at": "Γ", "distance_to_the_next_valence_band_of_its_spin_eV": 0.0, "distance_to_the_valence_top_of_the_other_spin_eV": 1.82}, "structure": {"cell": {"a": 7.473, "b": 8.096, "c": 11.077}, "sites": [["Li", "4e", 0, 0.25, 0.6219], ["Pu", "4a", 0, 0, 0], ["Hf", "4c", 0.25, 0.25, 0.25], ["S", "8h", 0, 0.031, 0.2511], ["S", "8i", 0.2489, 0.25, 0.0211]], "relaxed_in": "r²SCAN", "starting_structure": "a calculated one from the Alexandria database"}, "ground_state": {"method": "r²SCAN", "program": "dft", "energy_above_hull_meV_per_atom": 29, "magnetic_order": "ferromagnetic", "kind_of_order_is_decided_in_this_method": false}, "notes_on_the_results": {"notes": ["Spin–orbit coupling, which is left out, takes much of r²SCAN's gap, so the real masses may be far from these, and even several times lighter.", "The gap of these bands, 0.11 eV, is well under HSE06's, 1.41, so their edges may be other states than the real ones, or have other shapes.", "The remaining notes are on the crystal's structure and ground state.", "The ground state's moments on plutonium are the spins alone, without the orbital moments that spin–orbit coupling brings. The real moments on plutonium, and their order, may be quite different, or they may vanish.", "The magnetic order is undecided, since the lowest states are too close to rank with confidence.", "The gap depends on the order: in r²SCAN and on the same k-points, another state, with opposed spins and no net moment, has a gap that is 0.16 eV wider."], "on_the_method": {"known_error": "We have no test on magnets or on bands as narrow as its holes', whose masses depend strongly on the functional, and whose real carriers often hop as small polarons."}}, "run_times": {"this_property": ["r²SCAN single point with band energies, 6 runs (14 atoms, 128 k-points, spin-polarised): from 30 s (bands at 38 k-points) to 2.7 min (bands at 320 k-points) on 16 vCPUs, summing to 9.0 min.", "BoltzTraP2, band interpolation and Boltzmann transport (14 atoms, 8 bands, 350 irreducible k-points): 10 s on 4 vCPUs (AMD EPYC).", "Together these used 2.4 vCPU-hours."]}}